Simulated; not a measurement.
{"formula": "AuVTe4", "space_group": "P2/m", "property": "magnetic ground state among collinear orders", "method": {"name": "r²SCAN+rVV10", "program": "dft", "known_error": "On metals of V to Ni other than oxides and halides in our tests, it told rightly whether a magnet has a net moment or is an antiferromagnet in 82 of 96, made strong magnets' net moments 14% too large on average, and gave moments to 13 of 22 that have no magnetic order. Its competing phases and elements may have used one too. Put on one zero, their energies agreed within 0.13 meV per atom in nine of ten, but about one magnetic run in fifty ended in another state."}, "notes": ["The moments are spins alone, and a site's is that within a sphere whose radius is about 0.4 of its atom's shortest bond.", "A label such as Te1 counts that element's sites, in the structure's order.", "The values with spin–orbit coupling rest on a further run, with no atom moved and the spins started along c. All the others leave it out.", "Plain r²SCAN's moments in the antiferromagnetic metals that we tested were about right where the measured ones are large, but 1 to 2 μB too high where those are about 2 μB or less. Plain r²SCAN also gives moments, small or large, to many metals that have no magnetic order."], "caution": "Some of these results are doubtful; see the notes after them.", "values": {"magnetic_order": "antiferromagnetic", "kind_of_order_is_decided_in_this_method": true, "net_moment_μB_per_formula_unit": 0.0, "site_moments_μB": {"V": [1.98, -1.98], "Te1": [0.12, -0.12], "Te2": [0.07, -0.07]}, "with_spin_orbit": {"sizes_of_spin_moments_μB": {"V": 2.06}}, "without_it_on_the_same_k_points": {"sizes_of_spin_moments_μB": {"V": 1.99}}, "list_of_orders": [{"order": "the ground state's order (spins opposed in none of the V–V pairs at 3.97 Å, all at 5.63 Å and all at 7.47 Å)", "energy_meV_per_magnetic_atom": -48}, {"order": "spins opposed in all of the V–V pairs at 3.97 Å, none at 5.63 Å and none at 7.47 Å", "energy_meV_per_magnetic_atom": -29}, {"order": "spins opposed in none of the V–V pairs at 3.97 Å, all at 5.63 Å and none at 7.47 Å", "energy_meV_per_magnetic_atom": -23}, {"order": "spins opposed in all of the V–V pairs at 3.97 Å, all at 5.63 Å and none at 7.47 Å", "energy_meV_per_magnetic_atom": -20}, {"order": "parallel spins", "energy_meV_per_magnetic_atom": 0}]}, "structure": {"cell": {"a": 5.625, "b": 3.959, "c": 7.486, "beta": 89.15}, "sites": [["Au", "1a", 0, 0, 0], ["V", "1f", 0, 0.5, 0.5], ["Te", "2m", 0.3031, 0, 0.6219], ["Te", "2n", 0.2255, 0.5, 0.169]], "relaxed_in": "r²SCAN+rVV10", "starting_structure": "a calculated one, made by putting other elements into a structure from the Materials Project or the Crystallography Open Database and relaxing it with the learned potential PET-OMat"}, "ground_state": {"method": "r²SCAN+rVV10", "program": "dft", "energy_above_hull_meV_per_atom": 34}, "notes_on_the_results": {"notes": ["By their coarse meshes of k-points, the list's energies can be several meV off.", "Spins are parallel out to 3.96 Å, and opposed in all of the V–V pairs at 5.63 Å and in all at 6.88 Å. The spins form alternating (101) layers, 4.5 Å apart.", "This is the lowest state found from nine collinear starts. The list's distances and energies, per V, are from rougher runs with fewer k-points, on the structure relaxed from parallel spins. With the two compared states relaxed and with the full k-points, this state lies 51 meV per V below parallel spins. The list leaves out further states, from −15.1 up.", "Spin–orbit coupling takes the ground state's density of states at the Fermi level from 0.25 to 0.43 per eV per atom."]}}